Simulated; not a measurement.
{"formula": "Pb2HfS4", "space_group": "Pbam", "property": "spin–orbit splittings at the band edges", "method": {"name": "r²SCAN with spin–orbit coupling", "program": "dft", "known_error": "In our tests on 11 semiconductors with no atom heavier than tellurium, r²SCAN's split-off energies were typically 5% under the measured ones (in Carrier and Wei, arXiv:cond-mat/0403409), while its gaps are usually too narrow, and its spin splittings have had only one test against measurement (Sakano et al., arXiv:1205.3005)."}, "notes": ["The bands, and so the gap, were made self-consistent with spin–orbit coupling, with no atom moved.", "The crystal has an inversion, which with time reversal keeps every level twofold, so no band's spins are split.", "Coordinates of k are in the reciprocal axes of the conventional cell.", "The remaining notes are on the crystal's structure and ground state.", "Without spin–orbit coupling, the gap in r²SCAN+rVV10 of a compound of Pb, Bi or Po can be far wider than the real one, as it is in PbTe and Bi₂Te₃.", "With spin–orbit coupling a gap in r²SCAN+rVV10 is usually too narrow, so it needn't be nearer the real one than the gap without."], "values": {"r²SCAN_gap_without_the_coupling_eV": 1.46, "r²SCAN_gap_with_the_coupling_eV": 1.24, "valence_top_at": "zone-boundary point k = (0, 0, 0.5)", "conduction_bottom_at": "zone-boundary point k = (0, 0, 0.5)", "valence_spin_splitting_meV": 0, "valence_spin_splitting_coefficient_α_eV_Å": 0, "conduction_spin_splitting_meV": 0, "conduction_spin_splitting_coefficient_α_eV_Å": 0}, "structure": {"cell": {"a": 7.374, "b": 12.076, "c": 3.846}, "sites": [["Pb", "4g", 0.1096, 0.3278, 0], ["Hf", "2b", 0, 0, 0.5], ["S", "4g", 0.2205, 0.0487, 0], ["S", "4h", 0.1174, 0.8028, 0.5]], "relaxed_in": "r²SCAN+rVV10", "starting_structure": "a calculated one from the Alexandria database"}, "ground_state": {"method": "r²SCAN+rVV10", "program": "dft", "energy_above_hull_meV_per_atom": 28, "magnetic_order": "none"}, "notes_on_the_results": {"notes": ["Without the coupling, neither edge is a threefold level that lies clear of the other bands, so no split-off energy is given."]}, "run_times": {"this_property": ["r²SCAN single point, 2 runs (14 atoms): 7 s (24 k-points) and 11 s (112 k-points) on 4 vCPUs (AMD EPYC).", "r²SCAN single point with band energies (14 atoms, 24 k-points, bands at 72 k-points): 16 s on 16 vCPUs (Intel Xeon).", "r²SCAN single point with band energies, 3 runs (14 atoms, 24 k-points): from 5 s (bands at 6 k-points) to 8 s (bands at 29 k-points) on 4 vCPUs (AMD EPYC), summing to 18 s.", "r²SCAN+SOC single point with band energies (14 atoms, 24 k-points, with a search for the band edges over many further k-points): 17 s on 16 vCPUs (AMD EPYC).", "Together these used 11 vCPU-minutes."]}}